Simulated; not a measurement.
{"formula": "CrSbF10", "space_group": "P2_1/c", "property": "orbital make-up of the electronic states", "method": {"name": "r²SCAN+U+rVV10 (U = 1 eV on Cr), with Löwdin's projections of the states", "program": "our DFT code", "known_error": "In our tests on eleven compounds of Cr to Ni, VASP's U, which acts on other orbitals than our DFT code's, gave the d states 1 to 9 points more of the valence edge, in one made the lowest empty state another band's, and moved the d states' centre up by up to 0.4 eV and the anion's p down by up to 0.6 in the five where those were compared, while another choice of orbitals often changes a share by 10 to 60% of itself."}, "notes": ["Our DFT code projects the states on free atoms' orbitals, made orthogonal by Löwdin's method, and our own script averages over energy, so counts and shares are approximate.", "A shell's centre is the mean energy of the middle 80% of its filled states, over all its element's atoms, and its marks are the means around their 10% and 90% points. Its count includes its share of the bonds, so a formally empty shell has one too.", "What a shell has below the lowest energy that is counted, as in the 2s bands of N, O and F, is left out, so its count can be short.", "Energies are from the valence-band top, and states are counted down to −12 eV, or −17 for Sb 5s. A shell may have gaps between its marks, so its centre is a mean and needn't be a level. Weight in a distant band can pull a mark far out, and the centre too.", "The U lowers the filled states of the shell that it acts on and raises the empty ones, so these figures depend on its size.", "The shares of the highest filled and the lowest empty state are means over any states that are degenerate with them. Those within 0.3 eV can differ, since a flatter band nearby can outweigh that state.", "The rest of the states lies in shells that aren't named, such as most elements' outer s, or in no orbital, as between the atoms. Most metals' empty p shells aren't projected on, so their neighbours' counts and shares take in part of that weight.", "These states are calculated without spin–orbit coupling, which would split Sb 5p.", "The remaining notes are on the crystal's structure and ground state.", "In our tests on five chlorides and bromides, the gap in r²SCAN with a U was up to 1.5 eV too narrow. We have tested no fluoride, whose gap may be several eV too narrow.", "r²SCAN+U+rVV10 can choose the wrong magnetic order, or give one to a crystal that really has none."], "caution": "The crystal's structure or ground state is in some doubt; see the notes after the results.", "values": {"filled_shells": {"Cr 3d": {"electrons_per_atom": 3.6, "centre_eV": -4.49, "lower_mark_eV": -5.8, "upper_mark_eV": -0.7}, "Sb 5s": {"electrons_per_atom": 0.6, "centre_eV": -7.55, "lower_mark_eV": -7.6, "upper_mark_eV": -6.2}, "Sb 5p": {"electrons_per_atom": 0.8, "centre_eV": -4.21, "lower_mark_eV": -5.8, "upper_mark_eV": -2.5}, "F 2p": {"electrons_per_atom": 5.5, "centre_eV": -2.65, "lower_mark_eV": -5.1, "upper_mark_eV": -1.1}}, "shares_within_0.3_eV_of_the_valence_band_top_percent": {"F 2p": 51, "Cr 3d": 46, "the rest": 3}, "shares_within_0.3_eV_of_the_conduction_band_bottom_percent": {"Cr 3d": 59, "F 2p": 37, "the rest": 4}, "shares_of_the_highest_filled_state_percent": {"F 2p": 52, "Cr 3d": 45, "the rest": 3}, "shares_of_the_lowest_empty_state_percent": {"Cr 3d": 58, "F 2p": 37, "Sb 5p": 1, "the rest": 4}, "other_spins_edge_below_the_valence_band_top_eV": 0.55, "other_spins_edge_above_the_conduction_band_bottom_eV": 0.89, "top_and_bottom_have_opposite_spins": false}, "structure": {"cell": {"a": 5.354, "b": 9.859, "c": 11.879, "beta": 99.41}, "sites": [["Cr", "4e", 0.3306, 0.2451, 0.2106], ["Sb", "2a", 0, 0, 0], ["Sb", "2c", 0, 0, 0.5], ["F", "4e", 0.0388, 0.1968, 0.2308], ["F", "4e", 0.0856, 0.5788, 0.6445], ["F", "4e", 0.1296, 0.0856, 0.6482], ["F", "4e", 0.1825, 0.6571, 0.0459], ["F", "4e", 0.2098, 0.159, 0.0546], ["F", "4e", 0.2723, 0.0688, 0.4377], ["F", "4e", 0.2813, 0.5797, 0.453], ["F", "4e", 0.4143, 0.1741, 0.8362], ["F", "4e", 0.4576, 0.6848, 0.8617], ["F", "4e", 0.4919, 0.1012, 0.2504]], "relaxed_in": "r²SCAN+U+rVV10 (U = 1 eV on Cr)", "starting_structure": "a calculated one from the Materials Project"}, "ground_state": {"method": "r²SCAN+U+rVV10", "program": "our DFT code", "energy_above_hull_meV_per_atom": 0, "magnetic_order": "ferromagnetic", "kind_of_order_is_decided_in_this_method": false}, "notes_on_the_results": {"notes": ["The remaining notes are on the crystal's structure and ground state.", "The magnetic order is undecided, since the lowest states are too close to rank with confidence.", "The electrons with a U may settle in several states, and this is the lowest that a search found in this cell."]}, "run_times": {"this_property": ["Our DFT code, r²SCAN+U+rVV10 single point with density of states (48 atoms, 45 k-points, 330-point k-mesh for the density of states, spin-polarised): 5.2 min on 16 vCPUs (AMD EPYC)."]}}